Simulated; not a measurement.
{"series": "Loss of X from SiF3X as a radical, in the gas", "what_changes": "the ligand X", "about": "These values are gathered from the members' own records, and the series may have further members that aren't given here. A pair of members is compared in the methods that have both. The methods disagree on it if two put it in opposite orders, each by more than any stated margin, and it's otherwise too close to tell if one is within that margin. Signs are counted likewise. A percentage is null where the mean size is within the margin. Agreement between methods doesn't show that they're right.", "quantities": [{"quantity": "the reaction's enthalpy at 298 K, in kJ/mol", "methods_and_checks": ["Single points, in Gaussian bases, on PBE0-D3(BJ) structures, with shared vibrational and spin–orbit terms. CCSD(T) is in a triple-zeta basis, with MP2's correction to quadruple zeta. A member may never have been made. The check that follows covers only the members that are marked as within it. On 36 measured main-group bond enthalpies (nearly all to H, halogens or alkyls, and none of them to Ga or In), ωB97M-V is off by a mean of 10 kJ/mol (3.1%), and passes the marks that were set beforehand."], "members": [{"member": "SiCpF3 (X = Cp)", "ωB97M-V": 348.5, "PBE0-D3(BJ)": 330.0, "r²SCAN-D4": 317.4, "ωB97M(2)": 347.4, "CCSD(T)": 346.4}, {"member": "Si(allyl)F3 (X = allyl, allyl)", "note": "The DFT code warned of allyl in CCSD(T) (reference not lowest), so that method's value is less sure.", "ωB97M-V": 357.6, "PBE0-D3(BJ)": 333.2, "r²SCAN-D4": 314.2, "ωB97M(2)": 355.5, "CCSD(T)": 352.3}, {"member": "SiHF3 (X = H)", "note": "It's within the check.", "ωB97M-V": 422.1, "PBE0-D3(BJ)": 398.0, "r²SCAN-D4": 398.3, "ωB97M(2)": 419.0, "CCSD(T)": 422.7}, {"member": "SiMeF3 (X = Me)", "note": "It's within the check.", "ωB97M-V": 435.6, "PBE0-D3(BJ)": 414.7, "r²SCAN-D4": 398.3, "ωB97M(2)": 431.2, "CCSD(T)": 426.6}, {"member": "SiEtF3 (X = Et)", "note": "It's within the check.", "ωB97M-V": 414.8, "PBE0-D3(BJ)": 391.8, "r²SCAN-D4": 375.0, "ωB97M(2)": 411.9, "CCSD(T)": 408.9}, {"member": "Si(nPr)F3 (X = nPr, propyl)", "note": "It's within the check.", "ωB97M-V": 417.6, "PBE0-D3(BJ)": 394.7, "r²SCAN-D4": 378.1, "ωB97M(2)": 414.7, "CCSD(T)": 411.8}, {"member": "Si(iPr)F3 (X = iPr, isopropyl)", "note": "It's within the check.", "ωB97M-V": 398.8, "PBE0-D3(BJ)": 373.3, "r²SCAN-D4": 356.7, "ωB97M(2)": 397.2, "CCSD(T)": 395.3}, {"member": "Si(nBu)F3 (X = nBu, butyl)", "note": "It's within the check.", "ωB97M-V": 418.0, "PBE0-D3(BJ)": 395.2, "r²SCAN-D4": 378.5, "ωB97M(2)": 415.3, "CCSD(T)": 412.3}, {"member": "Si(iBu)F3 (X = iBu, isobutyl)", "note": "It's within the check.", "ωB97M-V": 419.3, "PBE0-D3(BJ)": 395.8, "r²SCAN-D4": 379.7, "ωB97M(2)": 415.5, "CCSD(T)": 412.2}, {"member": "Si(tBu)F3 (X = tBu, tert-butyl)", "note": "It's within the check.", "ωB97M-V": 389.5, "PBE0-D3(BJ)": 360.2, "r²SCAN-D4": 344.7, "ωB97M(2)": 388.5, "CCSD(T)": 387.1}, {"member": "Si(CH2tBu)F3 (X = CH2tBu, neopentyl)", "note": "It's within the check.", "ωB97M-V": 421.0, "PBE0-D3(BJ)": 396.8, "r²SCAN-D4": 380.7, "ωB97M(2)": 416.2, "CCSD(T)": 412.5}, {"member": "Si(CH2SiMe3)F3 (X = CH2SiMe3, trimethylsilylmethyl)", "note": "It's within the check.", "ωB97M-V": 438.8, "PBE0-D3(BJ)": 417.3, "r²SCAN-D4": 401.2, "ωB97M(2)": 434.1, "CCSD(T)": 429.5}, {"member": "Si(CH2Ph)F3 (X = CH2Ph, benzyl)", "note": "It's within the check.", "ωB97M-V": 372.5, "PBE0-D3(BJ)": 348.7, "r²SCAN-D4": 331.1, "ωB97M(2)": 369.8, "CCSD(T)": 365.7}, {"member": "Si(vinyl)F3 (X = vinyl, vinyl)", "ωB97M-V": 457.9, "PBE0-D3(BJ)": 435.1, "r²SCAN-D4": 418.8, "ωB97M(2)": 455.2, "CCSD(T)": 451.9}, {"member": "SiPhF3 (X = Ph)", "ωB97M-V": 466.2, "PBE0-D3(BJ)": 442.0, "r²SCAN-D4": 424.5, "ωB97M(2)": 463.1, "CCSD(T)": 459.0}, {"member": "Si(SiH3)F3 (X = SiH3, silyl)", "note": "It's within the check.", "ωB97M-V": 351.8, "PBE0-D3(BJ)": 334.4, "r²SCAN-D4": 320.5, "ωB97M(2)": 345.6, "CCSD(T)": 345.3}, {"member": "Si(SiMe3)F3 (X = SiMe3, trimethylsilyl)", "note": "It's within the check.", "ωB97M-V": 371.3, "PBE0-D3(BJ)": 350.4, "r²SCAN-D4": 336.1, "ωB97M(2)": 363.2, "CCSD(T)": 362.2}, {"member": "Si(GeH3)F3 (X = GeH3, germyl)", "note": "It's within the check.", "ωB97M-V": 331.9, "PBE0-D3(BJ)": 321.5, "r²SCAN-D4": 310.3, "ωB97M(2)": 332.6, "CCSD(T)": 333.1}, {"member": "SiF4 (X = F)", "note": "It's within the check.", "ωB97M-V": 681.2, "PBE0-D3(BJ)": 654.2, "r²SCAN-D4": 664.1, "ωB97M(2)": 675.5, "CCSD(T)": 686.8}, {"member": "SiF3Cl (X = Cl)", "note": "It's within the check.", "ωB97M-V": 497.4, "PBE0-D3(BJ)": 478.7, "r²SCAN-D4": 480.1, "ωB97M(2)": 489.2, "CCSD(T)": 488.2}, {"member": "SiF3Br (X = Br)", "note": "It's within the check.", "ωB97M-V": 412.1, "PBE0-D3(BJ)": 403.4, "r²SCAN-D4": 404.7, "ωB97M(2)": 414.1, "CCSD(T)": 414.5}, {"member": "SiF3I (X = I)", "note": "It's within the check.", "ωB97M-V": 325.2, "PBE0-D3(BJ)": 320.7, "r²SCAN-D4": 316.5, "ωB97M(2)": 329.5, "CCSD(T)": 328.5}, {"member": "SiF3(NCO) (X = NCO, isocyanato)", "ωB97M-V": 535.8, "PBE0-D3(BJ)": 519.9, "r²SCAN-D4": 511.9, "ωB97M(2)": 534.4, "CCSD(T)": 533.5}, {"member": "SiF3(NH2) (X = NH2, amido)", "ωB97M-V": 503.7, "PBE0-D3(BJ)": 479.4, "r²SCAN-D4": 469.4, "ωB97M(2)": 499.6, "CCSD(T)": 497.8}, {"member": "SiF3(NHMe) (X = NHMe, methylamido)", "ωB97M-V": 472.5, "PBE0-D3(BJ)": 446.9, "r²SCAN-D4": 434.5, "ωB97M(2)": 470.2, "CCSD(T)": 470.7}, {"member": "SiF3(NHEt) (X = NHEt, ethylamido)", "ωB97M-V": 473.6, "PBE0-D3(BJ)": 448.5, "r²SCAN-D4": 436.1, "ωB97M(2)": 471.4, "CCSD(T)": 472.4}, {"member": "SiF3(NHiPr) (X = NHiPr, isopropylamido)", "ωB97M-V": 478.9, "PBE0-D3(BJ)": 453.8, "r²SCAN-D4": 441.5, "ωB97M(2)": 476.3, "CCSD(T)": 476.6}, {"member": "SiF3(NHtBu) (X = NHtBu, tert-butylamido)", "ωB97M-V": 481.1, "PBE0-D3(BJ)": 454.8, "r²SCAN-D4": 443.1, "ωB97M(2)": 477.2, "CCSD(T)": 476.7}, {"member": "SiF3(NMe2) (X = NMe2, dimethylamido)", "ωB97M-V": 446.7, "PBE0-D3(BJ)": 420.3, "r²SCAN-D4": 406.6, "ωB97M(2)": 445.6, "CCSD(T)": 447.0}, {"member": "SiF3(NEtMe) (X = NEtMe, ethylmethylamido)", "ωB97M-V": 444.8, "PBE0-D3(BJ)": 418.5, "r²SCAN-D4": 404.5, "ωB97M(2)": 443.4, "CCSD(T)": 445.3}, {"member": "SiF3(NEt2) (X = NEt2, diethylamido)", "ωB97M-V": 442.8, "PBE0-D3(BJ)": 416.5, "r²SCAN-D4": 402.4, "ωB97M(2)": 441.3, "CCSD(T)": 443.6}, {"member": "SiF3(NiPr2) (X = NiPr2, diisopropylamido)", "ωB97M-V": 445.3, "PBE0-D3(BJ)": 417.2, "r²SCAN-D4": 403.1, "ωB97M(2)": 440.7, "CCSD(T)": 441.2}, {"member": "SiF3(NC4H8) (X = NC4H8, pyrrolidino)", "ωB97M-V": 443.7, "PBE0-D3(BJ)": 416.5, "r²SCAN-D4": 402.4, "ωB97M(2)": 442.3, "CCSD(T)": 443.2}, {"member": "SiF3(NSi2H6) (X = NSi2H6, disilylamido)", "ωB97M-V": 524.0, "PBE0-D3(BJ)": 496.8, "r²SCAN-D4": 483.6, "ωB97M(2)": 523.5, "CCSD(T)": 525.5}, {"member": "SiF3(hmds) (X = hmds, bis(trimethylsilyl)amido)", "ωB97M-V": 529.9, "PBE0-D3(BJ)": 501.7, "r²SCAN-D4": 488.4, "ωB97M(2)": 525.2, "CCSD(T)": 525.9}, {"member": "SiF3(OH) (X = OH, hydroxo)", "ωB97M-V": 581.4, "PBE0-D3(BJ)": 555.8, "r²SCAN-D4": 555.9, "ωB97M(2)": 578.3, "CCSD(T)": 583.2}, {"member": "SiF3(OMe) (X = OMe, methoxo)", "ωB97M-V": 522.2, "PBE0-D3(BJ)": 492.4, "r²SCAN-D4": 488.2, "ωB97M(2)": 522.3, "CCSD(T)": 531.4}, {"member": "SiF3(OEt) (X = OEt, ethoxo)", "ωB97M-V": 524.2, "PBE0-D3(BJ)": 494.3, "r²SCAN-D4": 490.1, "ωB97M(2)": 524.9, "CCSD(T)": 534.2}, {"member": "SiF3(OiPr) (X = OiPr, isopropoxo)", "ωB97M-V": 533.9, "PBE0-D3(BJ)": 504.1, "r²SCAN-D4": 499.6, "ωB97M(2)": 532.8, "CCSD(T)": 540.8}, {"member": "SiF3(OtBu) (X = OtBu, tert-butoxo)", "ωB97M-V": 536.8, "PBE0-D3(BJ)": 506.3, "r²SCAN-D4": 502.3, "ωB97M(2)": 534.3, "CCSD(T)": 542.1}, {"member": "SiF3(OCH2CF3) (X = OCH2CF3, 2,2,2-trifluoroethoxo)", "ωB97M-V": 522.7, "PBE0-D3(BJ)": 491.9, "r²SCAN-D4": 488.9, "ωB97M(2)": 522.0, "CCSD(T)": 531.2}, {"member": "SiF3(OPh) (X = OPh, phenoxo)", "ωB97M-V": 449.0, "PBE0-D3(BJ)": 422.5, "r²SCAN-D4": 415.6, "ωB97M(2)": 445.8, "CCSD(T)": 449.8}, {"member": "SiF3(OSiH3) (X = OSiH3, siloxo)", "ωB97M-V": 599.8, "PBE0-D3(BJ)": 571.6, "r²SCAN-D4": 566.9, "ωB97M(2)": 599.4, "CCSD(T)": 609.6}, {"member": "SiF3(OSiMe3) (X = OSiMe3, trimethylsiloxo)", "ωB97M-V": 610.3, "PBE0-D3(BJ)": 582.2, "r²SCAN-D4": 576.4, "ωB97M(2)": 608.5, "CCSD(T)": 617.8}, {"member": "SiF3(SH) (X = SH, sulfanyl)", "ωB97M-V": 411.1, "PBE0-D3(BJ)": 394.6, "r²SCAN-D4": 389.3, "ωB97M(2)": 405.3, "CCSD(T)": 402.3}, {"member": "SiF3(SMe) (X = SMe, methanethiolato)", "ωB97M-V": 394.1, "PBE0-D3(BJ)": 376.2, "r²SCAN-D4": 370.3, "ωB97M(2)": 389.4, "CCSD(T)": 387.6}, {"member": "SiF3(StBu) (X = StBu, tert-butanethiolato)", "ωB97M-V": 401.9, "PBE0-D3(BJ)": 383.5, "r²SCAN-D4": 378.5, "ωB97M(2)": 395.7, "CCSD(T)": 393.3}, {"member": "SiF3(O2CH) (X = O2CH, formato)", "note": "CCSD(T) is unsure for O2CH, whose T1 diagnostic is 0.050. The DFT code warned of O2CH in CCSD(T) (other roots, reference not lowest), so that method's value is less sure.", "ωB97M-V": 532.9, "PBE0-D3(BJ)": 491.2, "r²SCAN-D4": 472.5, "ωB97M(2)": 525.4, "CCSD(T)": 535.4}, {"member": "SiF3(OAc) (X = OAc, acetato)", "note": "The DFT code warned of OAc in CCSD(T) (other roots, reference not lowest), so that method's value is less sure.", "ωB97M-V": 533.5, "PBE0-D3(BJ)": 492.7, "r²SCAN-D4": 476.8, "ωB97M(2)": 523.4, "CCSD(T)": 531.3}, {"member": "SiF3(acac) (X = acac, acetylacetonato)", "ωB97M-V": 470.5, "PBE0-D3(BJ)": 448.8, "r²SCAN-D4": 447.3, "ωB97M(2)": 462.7, "CCSD(T)": 461.1}, {"member": "SiF3(hfac) (X = hfac, hexafluoroacetylacetonato)", "ωB97M-V": 457.1, "PBE0-D3(BJ)": 435.3, "r²SCAN-D4": 434.2, "ωB97M(2)": 450.3, "CCSD(T)": 451.1}, {"member": "SiF3(Me-amd) (X = Me-amd, N,N'-dimethylacetamidinato)", "note": "The DFT code warned of Me-amd in CCSD(T) (reference not lowest), so that method's value is less sure.", "ωB97M-V": 465.4, "PBE0-D3(BJ)": 443.5, "r²SCAN-D4": 427.4, "ωB97M(2)": 462.2, "CCSD(T)": 458.1}, {"member": "SiF3(iPr-amd) (X = iPr-amd, N,N'-diisopropylacetamidinato)", "ωB97M-V": 472.5, "PBE0-D3(BJ)": 449.3, "r²SCAN-D4": 433.4, "ωB97M(2)": 466.7, "CCSD(T)": 462.5}, {"member": "SiF3(dmae) (X = dmae, 2-dimethylaminoethoxo)", "ωB97M-V": 550.3, "PBE0-D3(BJ)": 507.1, "r²SCAN-D4": 491.6, "ωB97M(2)": 547.4, "CCSD(T)": 557.8}, {"member": "SiF3(dmp) (X = dmp, 3-dimethylaminopropyl)", "ωB97M-V": 441.3, "PBE0-D3(BJ)": 414.1, "r²SCAN-D4": 399.4, "ωB97M(2)": 436.4, "CCSD(T)": 432.1}], "agreement": {"margin": 4.0, "all methods": {"on_each_member's_sign": {"agree": 55, "disagree": 0}, "on_each_pair's_order": {"agree": 1332, "disagree": 46, "too_close_to_tell": 107}}, "PBE0-D3(BJ) against ωB97M-V": {"on_each_member's_sign": {"agree": 55, "disagree": 0}, "on_each_pair's_order": {"agree": 1382, "disagree": 8, "too_close_to_tell": 95}, "mean_difference": -24.4, "mean_absolute_difference_as_percent_of_the_mean_size": 5.3, "mean_absolute_difference_in_changes_between_members_as_percent_of_their_mean_size": 8.6}, "r²SCAN-D4 against ωB97M-V": {"on_each_member's_sign": {"agree": 55, "disagree": 0}, "on_each_pair's_order": {"agree": 1354, "disagree": 31, "too_close_to_tell": 100}, "mean_difference": -34.9, "mean_absolute_difference_as_percent_of_the_mean_size": 7.6, "mean_absolute_difference_in_changes_between_members_as_percent_of_their_mean_size": 13.6}, "ωB97M(2) against ωB97M-V": {"on_each_member's_sign": {"agree": 55, "disagree": 0}, "on_each_pair's_order": {"agree": 1397, "disagree": 0, "too_close_to_tell": 88}, "mean_difference": -3.17, "mean_absolute_difference_as_percent_of_the_mean_size": 0.7, "mean_absolute_difference_in_changes_between_members_as_percent_of_their_mean_size": 3.7}, "CCSD(T) against ωB97M-V": {"on_each_member's_sign": {"agree": 55, "disagree": 0}, "on_each_pair's_order": {"agree": 1397, "disagree": 3, "too_close_to_tell": 85}, "mean_difference": -2.14, "mean_absolute_difference_as_percent_of_the_mean_size": 1.1, "mean_absolute_difference_in_changes_between_members_as_percent_of_their_mean_size": 8.0}}}, {"quantity": "the length of the bond that breaks, in Å", "methods_and_checks": ["Relaxed in PBE0-D3(BJ), in the DFT code. On 33 measured gas-phase bond lengths, PBE0-D3(BJ) is off by a mean of 0.009 Å (0.5%), and passes the marks that were set beforehand."], "members": [{"member": "SiHF3 (X = H)", "PBE0-D3(BJ)": 1.46}, {"member": "SiMeF3 (X = Me)", "PBE0-D3(BJ)": 1.827}, {"member": "SiEtF3 (X = Et)", "PBE0-D3(BJ)": 1.834}, {"member": "Si(nPr)F3 (X = nPr, propyl)", "PBE0-D3(BJ)": 1.833}, {"member": "Si(iPr)F3 (X = iPr, isopropyl)", "PBE0-D3(BJ)": 1.842}, {"member": "Si(nBu)F3 (X = nBu, butyl)", "PBE0-D3(BJ)": 1.832}, {"member": "Si(iBu)F3 (X = iBu, isobutyl)", "PBE0-D3(BJ)": 1.836}, {"member": "Si(tBu)F3 (X = tBu, tert-butyl)", "PBE0-D3(BJ)": 1.85}, {"member": "Si(CH2tBu)F3 (X = CH2tBu, neopentyl)", "PBE0-D3(BJ)": 1.838}, {"member": "Si(CH2SiMe3)F3 (X = CH2SiMe3, trimethylsilylmethyl)", "PBE0-D3(BJ)": 1.817}, {"member": "Si(CH2Ph)F3 (X = CH2Ph, benzyl)", "PBE0-D3(BJ)": 1.84}, {"member": "Si(vinyl)F3 (X = vinyl, vinyl)", "PBE0-D3(BJ)": 1.824}, {"member": "SiPhF3 (X = Ph)", "PBE0-D3(BJ)": 1.828}, {"member": "Si(SiH3)F3 (X = SiH3, silyl)", "PBE0-D3(BJ)": 2.328}, {"member": "Si(SiMe3)F3 (X = SiMe3, trimethylsilyl)", "PBE0-D3(BJ)": 2.338}, {"member": "Si(GeH3)F3 (X = GeH3, germyl)", "PBE0-D3(BJ)": 2.355}, {"member": "SiF4 (X = F)", "PBE0-D3(BJ)": 1.561}, {"member": "SiF3Cl (X = Cl)", "PBE0-D3(BJ)": 2.0}, {"member": "SiF3Br (X = Br)", "PBE0-D3(BJ)": 2.159}, {"member": "SiF3I (X = I)", "PBE0-D3(BJ)": 2.384}, {"member": "SiF3(NCO) (X = NCO, isocyanato)", "PBE0-D3(BJ)": 1.665}, {"member": "SiF3(NH2) (X = NH2, amido)", "PBE0-D3(BJ)": 1.672}, {"member": "SiF3(NHMe) (X = NHMe, methylamido)", "PBE0-D3(BJ)": 1.669}, {"member": "SiF3(NHEt) (X = NHEt, ethylamido)", "PBE0-D3(BJ)": 1.669}, {"member": "SiF3(NHiPr) (X = NHiPr, isopropylamido)", "PBE0-D3(BJ)": 1.667}, {"member": "SiF3(NHtBu) (X = NHtBu, tert-butylamido)", "PBE0-D3(BJ)": 1.67}, {"member": "SiF3(NMe2) (X = NMe2, dimethylamido)", "PBE0-D3(BJ)": 1.671}, {"member": "SiF3(NEtMe) (X = NEtMe, ethylmethylamido)", "PBE0-D3(BJ)": 1.672}, {"member": "SiF3(NEt2) (X = NEt2, diethylamido)", "PBE0-D3(BJ)": 1.671}, {"member": "SiF3(NiPr2) (X = NiPr2, diisopropylamido)", "PBE0-D3(BJ)": 1.673}, {"member": "SiF3(NC4H8) (X = NC4H8, pyrrolidino)", "PBE0-D3(BJ)": 1.667}, {"member": "SiF3(NSi2H6) (X = NSi2H6, disilylamido)", "PBE0-D3(BJ)": 1.681}, {"member": "SiF3(hmds) (X = hmds, bis(trimethylsilyl)amido)", "PBE0-D3(BJ)": 1.678}, {"member": "SiF3(OH) (X = OH, hydroxo)", "PBE0-D3(BJ)": 1.604}, {"member": "SiF3(OMe) (X = OMe, methoxo)", "PBE0-D3(BJ)": 1.596}, {"member": "SiF3(OEt) (X = OEt, ethoxo)", "PBE0-D3(BJ)": 1.595}, {"member": "SiF3(OiPr) (X = OiPr, isopropoxo)", "PBE0-D3(BJ)": 1.593}, {"member": "SiF3(OtBu) (X = OtBu, tert-butoxo)", "PBE0-D3(BJ)": 1.59}, {"member": "SiF3(OCH2CF3) (X = OCH2CF3, 2,2,2-trifluoroethoxo)", "PBE0-D3(BJ)": 1.606}, {"member": "SiF3(OPh) (X = OPh, phenoxo)", "PBE0-D3(BJ)": 1.603}, {"member": "SiF3(OSiH3) (X = OSiH3, siloxo)", "PBE0-D3(BJ)": 1.584}, {"member": "SiF3(OSiMe3) (X = OSiMe3, trimethylsiloxo)", "PBE0-D3(BJ)": 1.58}, {"member": "SiF3(SH) (X = SH, sulfanyl)", "PBE0-D3(BJ)": 2.09}, {"member": "SiF3(SMe) (X = SMe, methanethiolato)", "PBE0-D3(BJ)": 2.08}, {"member": "SiF3(StBu) (X = StBu, tert-butanethiolato)", "PBE0-D3(BJ)": 2.079}]}]}